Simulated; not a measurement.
{"title": "Co-reactant's ligand exchange, on hydroxylated monoclinic ZrO₂(-111), with 4.5 bridging OH per nm²: first ZrBr₄ binds at O–H and loses Br as HBr; and in this step H₂O replaces the grafted group's Br with OH, releasing HBr", "sort": "co-reactant's ligand exchange", "process": "Steps of this sort occur in a co-reactant's half-cycle of atomic layer deposition. These molecules and this surface are one of many combinations that were calculated for comparison, and need not be a working process.", "equation": "O–ZrBr₃* + H₂O → O–ZrBr₂(OH)* + HBr", "notation": "A star marks what is bound to the surface. The atoms before a grafted atom count the surface's hydrogens that its ligands have taken, and it may be bonded to more.", "surface": "hydroxylated monoclinic ZrO₂(-111), with 4.5 bridging OH per nm², carrying the product of O–H* + ZrBr₄ → O–ZrBr₃* + HBr. Its Zr atom is bonded to two O and one OH of the face's own", "molecules": ["ZrBr₄, zirconium tetrabromide", "H₂O, water", "HBr, hydrogen bromide"], "series": [{"series": "on several surfaces: first ZrBr₄ binds at X–H and loses Br as HBr; and in this step H₂O replaces the grafted group's Br with OH, releasing HBr", "what_changes": "the surface", "here": "hydroxylated monoclinic ZrO₂(-111), with 4.5 bridging OH per nm²"}, {"series": "on hydroxylated monoclinic ZrO₂(-111), with 4.5 bridging OH per nm²: first ZrL₄ binds at O–H and loses L as HL; and in this step H₂O replaces the grafted group's L with OH, releasing HL", "what_changes": "the ligand L", "here": "Br"}], "method": {"slab": "The slab was cut from the bulk crystal, with 3 trilayers, of which the lowest is held. Water was split on it, at places that were sought with the learned potential PET-MAD and ranked in r²SCAN+rVV10. Its back has the same ending, which is held too. The cell has r²SCAN+rVV10's own lattice constants. Every OH bridges two Zr, whereas half of those on the like face of HfO₂ are terminal, so the two differ in their sites as well as their cation. For this record DFT relaxed all but the 45 held atoms of the slab's 129 (Zr₃₇H₁₁O₇₈Br₃), in a periodic cell of 11.97 by 12.18 Å at 114° (1.33 nm²) that is 27.5 Å high. Any DFT that went into making the slab beforehand, as for its lattice constants, was done in our DFT code, another plane-wave PAW code.", "dft": "Plane-wave PAW DFT in VASP 6.6.1, with a cutoff of 500 eV, the Γ point alone, Gaussian smearing of 0.01 eV and a dipole correction. Each gas is one molecule in a box, at the same cutoff. The PAW datasets are VASP's Br_GW, H_GW, O_GW_new and Zr_sv_GW, whose projectors are applied in real space on slabs. Structures were converged on r²SCAN+rVV10's own forces, to 0.03 eV/Å unless a doubt says otherwise, by our optimiser, in which a learned potential only chooses the next point. Each energy is then a single point from a fresh start, with its total moment held at a whole number. Where a closed shell on a slab had orbitals that polarise easily, or a narrow gap, a start with opposed moments was tried too, and a triplet if that won, if the gap was narrow or, in r²SCAN+rVV10, if one atom had filled and empty levels close together. A molecule with a small gap was tried at other total moments. Other methods began from r²SCAN+rVV10's moments, and on a slab kept an open shell's total. The lowest state is given, and that search can miss a lower one. The values in HSE06-D3(BJ), rev-vdW-DF2 and RPBE are such single points on r²SCAN+rVV10's structures, and not those methods' own minima or saddles. RPBE has no dispersion term, so can put a state that dispersion binds, as it does a large adsorbed molecule, far too high. Short launches in RPBE start each run, seed its spins, and print the charges of r²SCAN+rVV10's orbitals, which they then hold still. Their energies and forces, of which VASP can warn, aren't used.", "search": "Paths were searched with the potential PET-MAD (PET-MAD-S 1.6, learned from r²SCAN without spin), with D3(BJ) added. From 8 choices of reacting atoms it relaxed 160 poses with the bonds half made, tried to climb from 32 of them to saddles, and drove the bonds from 20 other starts, and found 12 paths, repeats included. The choices were of these sorts: at the grafted Zr, with the molecule's hydrogen going straight to the Br; at the grafted Zr, with the molecule's proton passed on by an OH bonded to two Zr; at the grafted Zr, with the molecule's proton passed on by an OH bonded to three Zr. A second learned potential made 142 further searches for saddles and relaxed 200 poses of the adsorbed gas. The path that is given began as the second potential's proposal. 3 of the lowest paths were then tried in DFT. The record gives one that runs downhill from the gas if there is one, and otherwise the lowest, preferring those without side reactions. A lower path, or another reaction altogether, may exist. Any barrier between the gas and the path's start wasn't searched for in DFT.", "zero_point_terms": "They are harmonic, from the vibrations of 13 atoms at and around the reacting bonds, with all the others held. Each is for r²SCAN+rVV10's own states, and needn't suit a method whose value is between others. DFT's are from central differences of 0.03 Å, which soften the turning of an X–H, so that a free H₂'s or HF's reads up to about 200i cm⁻¹. "}, "known_errors": ["This sort of step missed our check against measurements. Against 4 measured apparent activation energies, of silanes with silica's OH and of water with Al–CH₃, with zero-point terms added, r²SCAN+rVV10 was off by 0.27 eV on average (31% of their mean size), and too low in 2. On the same structures the error was 0.26 eV (30%) in HSE06-D3(BJ), 0.28 eV (33%) in rev-vdW-DF2, 0.48 eV (56%) in RPBE. Of 5 differences over 0.3 eV between those cases, r²SCAN+rVV10 had the right sign in 3, and was off by 0.45 eV (55%) on average. One reference was measured in supercritical CO₂, and one is our slope through two measured rates. No barrier of a metal precursor, or on a nitride, was checked. As a rough test of energies, one molecule's ligand exchanges in r²SCAN+rVV10 released this share of a whole cycle's measured heat, which includes the film's condensation: 72% for Al₂O₃. These checks, and any counts of repeated searches, are from calculations in our DFT code, another code. On our DFT code's structures for 81 cases, VASP's barriers and energies differed from that code's by a mean 0.016 eV in r²SCAN+rVV10 (1.4% of their mean size), by 0.009 eV or less in HSE06-D3(BJ) and RPBE (under 1%), and by 0.031 eV in rev-vdW-DF2 (3%). In the 38 quickest of 64 cases that were repeated whole, r²SCAN+rVV10's values differed by a median 0.013 eV (1%). But three of those searches ended with another path or site, and had values up to fourfold, or 1.5 eV, apart.", "In 97 random steps of this kind, searched with one potential, a second search with twice the tries found a path more than 0.1 eV lower, or one with no barrier, in 16, where barriers averaged 0.9 eV. Three slower ones hadn't ended, and neither search can find a mechanism that wasn't among its routes.", "In our DFT code, a finer k-mesh moved barriers and reaction energies by under 0.01 eV on average (under 1%), and by 0.17 eV at most.", "Energies are electronic ones, extrapolated to no smearing, with no zero-point, thermal or entropy terms and no spin–orbit coupling. They hold for this slab and coverage, and the slab's size wasn't varied for this case."], "doubts": ["Some of these results are doubtful; see the notes after them."], "reacting_bonds": {"site_and_mechanism": "at the grafted Zr, with the molecule's proton passed on by an OH bonded to three Zr", "bonds_to_form": ["Zr126–O130", "H131–O115", "H121–Br129"], "bonds_to_break": ["O130–H131", "O115–H121"], "bonds_free_to_break_or_stay": ["Zr105–Br129", "Zr126–Br129"]}, "outcome": "No saddle was found. The path rose to a shallow minimum 1.34 eV above its start. So as far as it was followed, the step needs only the rise to the products apart. The rest of the way to the gas wasn't calculated.", "values": [{"quantity": "rise with no saddle", "definition": "The energy of the products apart less that of the adsorbed complex. r²SCAN+rVV10 found no saddle on the way. The other methods didn't test for one.", "eV": {"r²SCAN+rVV10": 2.54, "HSE06-D3(BJ)": 2.78, "rev-vdW-DF2": 2.32, "RPBE": 1.52}, "agreement": "The slab's 3 methods with dispersion span 0.46 eV, or 18% of r²SCAN+rVV10's value.", "zero_point_term_to_add_eV": {"r²SCAN+rVV10": -0.2}}, {"quantity": "largest rise", "definition": "Each method's own largest rise from one state to a later one, between the reactants and the products, among the states that it calculated. In r²SCAN+rVV10 it's from the adsorbed complex to the products apart.", "eV": {"r²SCAN+rVV10": 2.54, "HSE06-D3(BJ)": 2.78, "rev-vdW-DF2": 2.32, "RPBE": 1.68}, "agreement": "The slab's 3 methods with dispersion span 0.46 eV, or 18% of r²SCAN+rVV10's value.", "zero_point_term_to_add_eV": {"r²SCAN+rVV10": -0.2}}, {"quantity": "adsorption energy", "definition": "The energy of the adsorbed complex less that of the reactants apart. It's negative where the gas binds. The value includes a change of the surface's own, in which Zr91–O118 parted. Only places near the reacting sites were searched.", "eV": {"r²SCAN+rVV10": -1.41, "HSE06-D3(BJ)": -1.43, "rev-vdW-DF2": -1.3, "RPBE": -0.88}, "agreement": "The slab's 3 methods with dispersion agree on the sign, and span 0.13 eV, or 9% of r²SCAN+rVV10's value. RPBE, without dispersion, has the same sign as r²SCAN+rVV10.", "zero_point_term_to_add_eV": {"r²SCAN+rVV10": 0.1}}, {"quantity": "reaction energy", "definition": "The energy of the products apart less that of the reactants apart. It's negative where the step releases energy. The surface after was relaxed from this path's end, and may not be in its lowest form.", "eV": {"r²SCAN+rVV10": 1.12, "HSE06-D3(BJ)": 1.35, "rev-vdW-DF2": 1.01, "RPBE": 0.64}, "agreement": "The slab's 3 methods with dispersion agree on the sign, and span 0.34 eV, or 30% of r²SCAN+rVV10's value. RPBE, without dispersion, has the same sign as r²SCAN+rVV10.", "zero_point_term_to_add_eV": {"r²SCAN+rVV10": -0.1}}, {"quantity": "reaction energy to the lowest product found", "definition": "The same equation's energy, to the lowest product of a separate search over sites and conformers, which a learned potential proposed and DFT relaxed. No path to that product was calculated. This case's series take this value. Its route or site, before it relaxed: at the grafted Zr, with the molecule's hydrogen going straight to the Br. In it Zr105 is bonded to O84, O85, O108, O112, O130, O110 and O115; Zr126 is bonded to O119, O110, O130, O115, Br128 and Br127; O130 is bonded to H132, Zr105 and Zr126.", "eV": {"r²SCAN+rVV10": 0.05, "HSE06-D3(BJ)": 0.23, "rev-vdW-DF2": 0.08, "RPBE": -0.07}, "agreement": "The slab's 3 methods with dispersion agree on the sign, and span 0.18 eV. RPBE, without dispersion, has the opposite sign to r²SCAN+rVV10."}, {"quantity": "reaction energy before anything leaves", "definition": "The energy of the path's end less that of the reactants apart.", "eV": {"r²SCAN+rVV10": 0.57, "HSE06-D3(BJ)": 0.78, "rev-vdW-DF2": 0.55, "RPBE": 0.8}, "agreement": "The slab's 3 methods with dispersion agree on the sign, and span 0.23 eV, or 40% of r²SCAN+rVV10's value. RPBE, without dispersion, has the same sign as r²SCAN+rVV10.", "zero_point_term_to_add_eV": {"r²SCAN+rVV10": -0.06}}, {"quantity": "desorption energy of what leaves", "definition": "The energy of the products apart less that of the path's end. It includes the surface's relaxation afterwards, and no barrier to it was searched for.", "eV": {"r²SCAN+rVV10": 0.55, "HSE06-D3(BJ)": 0.56, "rev-vdW-DF2": 0.46, "RPBE": -0.16}, "agreement": "The slab's 3 methods with dispersion agree on the sign, and span 0.10 eV, or 18% of r²SCAN+rVV10's value. RPBE, without dispersion, has the opposite sign to r²SCAN+rVV10.", "zero_point_term_to_add_eV": {"r²SCAN+rVV10": -0.04}}], "notes": ["HSE06-D3(BJ)'s exact exchange is on VASP's coarser grid (PRECFOCK = Fast). "], "states": {"about": "All of these are r²SCAN+rVV10's, unless a key names another method. An atom's number is its place in the cell, and a bonded neighbour is any atom within about 1.3 times the sum of the covalent radii, which at a saddle can be a mere contact. Energies count from the surface before the step, with any arriving gas far away. Stiff vibrations are the harmonic ones above 1300 cm⁻¹, of the atoms around the reacting bonds alone. A slab's gap and edges are those of the whole thin slab at its k-points, surface states and underside included, so they aren't the material's own. Where a molecule has no bound empty level, its LUMO is a state of its box. The dipole is the whole cell's, and is positive where its positive end is on top. Bader's charges are from VASP's smooth valence density, in basins that critic2 found, and in tests lay up to 0.23 e from those of our DFT code (about 6% of Si's, and 10% of H's). ", "in_order": [{"state": "the surface before the step", "is": "a minimum", "lengths_Å": {"H121–Br129": 2.84, "O115–H121": 0.97, "Zr105–Br129": 2.93, "Zr126–Br129": 2.81}, "stiff_vibrations_per_cm": [3711], "bonded_neighbours_Å": {"Zr105": "O84 2.03, O85 2.10, O108 2.11, O112 2.11, O110 2.25, O115 2.37, Br129 2.93", "O115": "H121 0.97, Zr92 2.29, Zr126 2.34, Zr105 2.37", "H121": "O115 0.97", "Zr126": "O119 1.88, O110 2.10, O115 2.34, Br128 2.58, Br127 2.70, Br129 2.81", "Br129": "Zr126 2.81, Zr105 2.93"}, "bader_charges_e": {"Zr105": 2.63, "O115": -1.35, "H121": 0.63, "Zr126": 2.41, "Br129": -0.68}, "gap_eV": {"r²SCAN+rVV10": 3.95, "HSE06-D3(BJ)": 4.87}, "band_edges_from_the_vacuum_eV": {"r²SCAN+rVV10": {"highest_filled": -7.23, "lowest_empty": -3.27}, "HSE06-D3(BJ)": {"highest_filled": -7.75, "lowest_empty": -2.87}}, "dipole_e_Å": -0.85}, {"state": "the arriving gas", "is": "a molecule of H₂O", "lengths_Å": {"O130–H131": 0.96}, "stiff_vibrations_per_cm": [1629, 3778, 3882], "bonded_neighbours_Å": {"O130": "H131 0.96, H132 0.96", "H131": "O130 0.96"}, "bader_charges_e": {"O130": -1.25, "H131": 0.62}, "homo_lumo_gap_eV": {"r²SCAN+rVV10": 7.19, "HSE06-D3(BJ)": 7.95}}, {"state": "the adsorbed complex", "is": "a minimum off the path, the lowest that was found with the gas whole, which may lie at another site", "energy_eV": -1.41, "lengths_Å": {"O130–H131": 0.97, "O130–Zr100": 2.29, "H132–O118": 1.52}, "stiff_vibrations_per_cm": [1584, 2576, 3703, 3714], "bonded_neighbours_Å": {"Zr100": "O79 2.07, O94 2.08, O113 2.11, O107 2.13, O109 2.20, O89 2.26, O130 2.29", "O118": "H125 0.97, Zr98 2.05", "O130": "H131 0.97, H132 1.03, Zr100 2.29", "H131": "O130 0.97", "H132": "O130 1.03"}, "bader_charges_e": {"Zr100": 2.69, "O118": -1.32, "O130": -1.35, "H131": 0.66, "H132": 0.69, "sum over the atoms from the gas": 0.0}, "gap_eV": {"r²SCAN+rVV10": 4.05, "HSE06-D3(BJ)": 4.95}, "dipole_e_Å": -0.8, "other_bonds_since_the_reactants": "Zr100–O130 formed, and Zr91–O118 parted"}, {"state": "the path's start", "is": "a minimum", "energy_eV": -0.77, "lengths_Å": {"Zr126–O130": 2.23, "H131–O115": 1.5, "H121–Br129": 3.0, "O130–H131": 1.02, "O115–H121": 0.96, "Zr105–Br129": 2.9, "Zr126–Br129": 2.9}, "other_bonds_since_the_reactants": "O115–Zr126 parted"}, {"state": "the path's end", "is": "a minimum", "energy_eV": 0.57, "lengths_Å": {"Zr126–O130": 2.03, "H131–O115": 1.0, "H121–Br129": 1.43, "O130–H131": 1.58, "O115–H121": 2.75, "Zr105–Br129": 3.34, "Zr126–Br129": 3.32}, "stiff_vibrations_per_cm": [2582, 2993, 3826], "bonded_neighbours_Å": {"Zr105": "O84 1.98, O112 2.10, O108 2.11, O85 2.17, O115 2.17, O110 2.48, Br129 3.34", "O115": "H131 1.00, Zr92 2.15, Zr105 2.17", "H121": "Br129 1.43", "Zr126": "O119 1.87, O130 2.03, O110 2.16, Br128 2.59, Br127 2.69, Br129 3.32", "Br129": "H121 1.43, Zr126 3.32, Zr105 3.34", "O130": "H132 0.96, Zr126 2.03", "H131": "O115 1.00"}, "bader_charges_e": {"Zr105": 2.64, "O115": -1.38, "H121": 0.17, "Zr126": 2.44, "Br129": -0.13, "O130": -1.33, "H131": 0.68}, "gap_eV": {"r²SCAN+rVV10": 4.2, "HSE06-D3(BJ)": 5.13}, "dipole_e_Å": -0.47, "other_bonds_since_the_reactants": "O115–Zr126 parted"}, {"state": "the surface after the step", "is": "a minimum", "lengths_Å": {"Zr126–O130": 2.02, "H131–O115": 1.0, "O130–H131": 1.58}, "stiff_vibrations_per_cm": [3000, 3826], "bonded_neighbours_Å": {"Zr105": "O84 1.97, O112 2.10, O108 2.10, O115 2.15, O85 2.15, O110 2.54", "O115": "H131 1.00, Zr105 2.15, Zr92 2.15", "Zr126": "O119 1.88, O130 2.02, O110 2.18, Br128 2.58, Br127 2.65", "O130": "H132 0.96, Zr126 2.02", "H131": "O115 1.00"}, "bader_charges_e": {"Zr105": 2.64, "O115": -1.38, "Zr126": 2.44, "O130": -1.31, "H131": 0.69}, "gap_eV": {"r²SCAN+rVV10": 4.19, "HSE06-D3(BJ)": 5.11}, "band_edges_from_the_vacuum_eV": {"r²SCAN+rVV10": {"highest_filled": -7.09, "lowest_empty": -2.9}, "HSE06-D3(BJ)": {"highest_filled": -7.61, "lowest_empty": -2.5}}, "dipole_e_Å": -0.58, "other_bonds_since_the_reactants": "O115–Zr126 parted"}, {"state": "the leaving gas", "is": "a molecule of HBr", "lengths_Å": {"H121–Br129": 1.42}, "stiff_vibrations_per_cm": [2649], "bonded_neighbours_Å": {"H121": "Br129 1.42", "Br129": "H121 1.42"}, "bader_charges_e": {"H121": 0.13, "Br129": -0.13}, "homo_lumo_gap_eV": {"r²SCAN+rVV10": 6.78, "HSE06-D3(BJ)": 7.31}}]}, "structures": {"about": "Positions in Å of the reacting groups and the atoms that hold them, with the vacuum along +z. The slab is periodic in its plane, so two bonded atoms may be printed a cell apart. The minima and saddles are r²SCAN+rVV10's.", "the path's start": "O84 0.50 10.33 13.22; O85 -2.27 11.01 13.40; Zr92 2.25 9.20 13.96; Zr105 -0.63 10.94 14.79; O108 -1.56 9.04 15.05; O110 0.98 12.55 15.18; O112 -1.52 12.83 14.96; O115 1.16 9.80 15.75; O119 2.91 13.92 16.30; H121 0.69 9.08 16.19; Zr126 1.51 13.05 17.21; Br127 -0.23 15.04 17.30; Br128 2.16 13.12 19.70; Br129 -0.72 11.26 17.68; O130 2.65 11.13 17.24; H131 2.08 10.45 16.72; H132 2.79 10.83 18.15", "the path's end": "O84 0.50 10.39 13.17; O85 -2.28 11.02 13.39; Zr92 2.23 9.23 14.01; Zr105 -0.58 10.91 14.73; O108 -1.58 9.08 15.05; O110 1.04 12.71 15.26; O112 -1.50 12.78 15.01; O115 1.10 9.92 15.69; O119 3.09 14.17 16.18; H121 -0.17 10.12 18.13; Zr126 1.80 13.27 17.20; Br127 -0.30 14.95 17.33; Br128 2.37 13.64 19.70; Br129 -0.81 11.39 18.03; O130 2.53 11.37 17.26; H131 1.69 10.42 16.33; H132 3.02 11.05 18.02"}, "notes_on_the_results": {"doubts": ["Another proposed path, which might be lower, came to nothing in DFT. The path has a hump, at which no saddle was found.", "In the adsorbed complex, from which the rise with no saddle counts, the gas is bonded to Zr100 and not to the reacting site. It binds there by 1.41 eV in r²SCAN+rVV10, so much of that value may be its release, and not the reaction's own barrier.", "This path's product lies 1.1 eV above the lowest that was found in r²SCAN+rVV10, so the rise to it is this path's alone, and the step's may be far lower."]}, "run_times": ["search for the lowest product with the learned potential PET-MAD and D3(BJ), 2 runs (131 to 132 atoms): 370 to 651 s each on 16 vCPUs (AMD EPYC).", "first guesses at the step's saddles with the learned potential PET-MAD and D3(BJ), 2 runs (131 to 132 atoms): 560 to 615 s each on 16 vCPUs (AMD EPYC).", "relaxations with a learned potential, and not DFT, 3 runs (129 to 132 atoms): 24 to 39 s each on one shared H100.", "checks of the proposed structures with the learned potential PET-MAD and D3(BJ), 3 runs (131 to 132 atoms): 39 to 262 s each on 8 vCPUs (AMD EPYC, Intel Xeon).", "r²SCAN+rVV10 relaxation in VASP, with the learned potential PET-MAD choosing the steps (126 atoms): 904 s on 16 vCPUs (Intel Xeon).", "r²SCAN+rVV10 single point in VASP, after a rough start in RPBE, 19 runs (126 to 132 atoms): 301 to 1,446 s each on 32 vCPUs (AMD EPYC, Intel Xeon).", "r²SCAN+rVV10 relaxation of a molecule in VASP, with the learned potential PET-MAD choosing the steps, 3 runs (2 to 5 atoms): 60 to 219 s each on 8 vCPUs (AMD EPYC, Intel Xeon).", "r²SCAN+rVV10 single point of a molecule in VASP, after a rough start in RPBE, 3 runs (2 to 5 atoms): 86 to 170 s each on 8 vCPUs (AMD EPYC, Intel Xeon).", "r²SCAN+rVV10 relaxation in VASP, with the learned potential PET-MAD choosing the steps, 16 runs (129 to 132 atoms): 377 to 2,801 s each on 32 vCPUs (AMD EPYC, Intel Xeon).", "relaxations with the learned potential PET-MAD and D3(BJ), 2 runs (129 to 130 atoms): 136 to 181 s each on 16 vCPUs (AMD EPYC, Intel Xeon).", "search for the step's paths with the learned potential PET-MAD and D3(BJ) (132 atoms): 4,146 s on 16 vCPUs (Intel Xeon).", "searches for saddles and their ends with a learned potential, and not DFT, 3 runs (132 atoms): 12 to 265 s each on one shared H100.", "turning groups about their bonds, with no energies: 4 s on 4 vCPUs (AMD EPYC).", "r²SCAN+rVV10 search for saddles and their ends in VASP, with the learned potential PET-MAD choosing the steps (132 atoms): 68,135 s on 32 vCPUs (AMD EPYC).", "rev-vdW-DF2 single point in VASP, after a rough start in RPBE, 5 runs (129 to 132 atoms): 301 to 433 s each on 16 vCPUs (AMD EPYC, Intel Xeon).", "RPBE single point in VASP, after a rough start in RPBE, 5 runs (129 to 132 atoms): 261 to 345 s each on 16 vCPUs (AMD EPYC, Intel Xeon).", "HSE06-D3(BJ) single point in VASP, after a rough start in RPBE, 5 runs (129 to 132 atoms): 869 to 1,018 s each on 32 vCPUs (AMD EPYC, Intel Xeon).", "rev-vdW-DF2 single point of a molecule in VASP, after a rough start in RPBE, 2 runs (2 to 3 atoms): 31 to 46 s each on 8 vCPUs (AMD EPYC, Intel Xeon).", "RPBE single point of a molecule in VASP, after a rough start in RPBE, 2 runs (2 to 3 atoms): 17 to 22 s each on 8 vCPUs (AMD EPYC, Intel Xeon).", "HSE06-D3(BJ) single point of a molecule in VASP, after a rough start in RPBE, 2 runs (2 to 3 atoms): 25 to 33 s each on 8 vCPUs (AMD EPYC, Intel Xeon).", "r²SCAN+rVV10 force constants by finite differences in VASP, 4 runs (129 to 132 atoms): 5,520 to 11,439 s each on 32 vCPUs (AMD EPYC, Intel Xeon).", "r²SCAN+rVV10 force constants by finite differences in VASP, 2 runs (2 to 3 atoms): 360 to 363 s each on 8 vCPUs (AMD EPYC, Intel Xeon)."]}